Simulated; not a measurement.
{"formula": "Ba4As2S", "space_group": "I-42d", "property": "piezoelectric response", "method": {"name": "r²SCAN+rVV10, from the Berry phases and stresses of strained cells, the Born charges and the vibrations at Γ, at 0 K, with the response to a field in r²SCAN", "program": "dft", "known_error": "In our tests of r²SCAN on three crystals like wurtzite, d₃₃ was 2 to 20% from the measured one, and a soft crystal's coefficients, or those whose electrons' and atoms' parts largely cancel, can be much further off."}, "notes": ["The coefficients are the independent ones of one domain, in Voigt's notation, with x along a and y in the plane of a and b. e is for a held strain, and d for a free crystal. Both change sign in the inverted crystal.", "The remaining notes are on the crystal's structure and ground state.", "The gap in r²SCAN+rVV10 is typically 20 to 30% too narrow, by our tests."], "structure": {"cell": {"a": 9.819, "c": 9.806}, "sites": [["Ba", "16e", 0.0692, 0.1837, 0.3083], ["As", "8d", 0.3729, 0.25, 0.125], ["S", "4a", 0, 0, 0]], "relaxed_in": "r²SCAN+rVV10", "starting_structure": "a guess, made by putting other elements into another crystal's structure, and relaxing or resizing it with learned potentials"}, "values": {"largest_longitudinal_e_C_per_m2": 0.11, "largest_longitudinal_d_pC_per_N": 3.3, "largest_shear_d_pC_per_N": 15.7, "size_of_hydrostatic_d_pC_per_N": 0.0, "largest_longitudinal_g_mV_m_per_N": 16.4, "largest_thickness_coupling_k2_percent": 0.1, "largest_shear_thickness_coupling_k2_percent": 0.6, "largest_clamped_film_e31f_C_per_m2": 0.29, "largest_harvesting_figure_GPa": 0.39, "e_C_per_m2": {"e14": 0.01, "e36": 0.27}, "d_pC_per_N": {"d14": 0.6, "d36": 15.7}, "elastic_constants_GPa": {"C11": 76.4, "C12": 16.6, "C13": 15.3, "C33": 66.4, "C44": 16.5, "C66": 17.4}}, "ground_state": {"method": "r²SCAN+rVV10", "program": "dft", "energy_above_hull_meV_per_atom": 0, "magnetic_order": "none"}, "notes_on_the_results": {"notes": ["The longitudinal e is largest in size along (x, y, z) = (0.58, 0.58, 0.58), at +0.11 C/m². Of that, +0.04 comes from the electrons with the atoms held, and +0.07 from the atoms' shifts, to which the vibration at 99 cm⁻¹ (55% As and 42% Ba, by kinetic energy) gives +0.26.", "A plate's most nearly longitudinal thickness vibration has a coupling k² of up to 0.1%, with the plate's normal along (x, y, z) = (0.58, 0.58, 0.56). Along it, the static permittivity with the cell held is 22.3, and the stiffness against stretching is 57 GPa. A shear thickness vibration's k² is up to 0.6%, with the normal along (x, y, z) = (0.72, 0.00, 0.69). Its motion is along (x, y, z) = (0.00, 1.00, 0.00), with an e of 0.14 C/m² in size and a stiffness at zero field of 17.0 GPa. The static permittivity along that normal is 23.2.", "In a film that its substrate holds in the plane, the transverse coefficient e₃₁,f, which is the charge on its faces for a stretch in the plane, is up to 0.29 C/m² in size, with the film's normal along (x, y, z) = (0.31, 0.31, 0.90). With that normal, e₃₁,f is −0.29 C/m² for a stretch along (x, y, z) = (0.71, −0.71, 0.00), against +0.15 for one across that. Of the −0.29, −0.03 comes from the electrons with the atoms held, and −0.26 from the atoms' shifts, to which the vibration at 99 cm⁻¹ (52% S, 36% Ba and 12% As, by kinetic energy) gives −0.38. The harvesting figure e₃₁,f²/ε is up to 0.39 GPa, with the normal along (x, y, z) = (0.34, 0.34, 0.87), where the film's relative permittivity is 24.8.", "In size, the largest longitudinal d is 3.3 pC/N, along (x, y, z) = (0.58, 0.58, 0.58). The largest voltage coefficient g of a plate with electrodes on its faces, which is d over the free crystal's permittivity, both along its normal, is 16.4 mV m/N, along (x, y, z) = (0.59, 0.59, 0.54). The largest shear coefficient of any cut is 15.7 pC/N in size, with the field along c, and the shear in the plane normal to the field. The crystal isn't polar, so an equal pressure on all sides gives no polarisation."]}, "run_times": {"this_property": ["r²SCAN+rVV10 finite-difference Γ-point phonons with their ground state (14 atoms, 4×4×4 k-mesh): 1.8 min on 16 vCPUs (AMD EPYC).", "r²SCAN DFPT permittivity and Born charges with their ground state (14 atoms, 4×4×4 k-mesh, further k-points of its own for the field's response): 33 s on 16 vCPUs (AMD EPYC).", "r²SCAN+rVV10 single point with Berry-phase polarisation, 3 runs (14 atoms, 4×4×4 k-mesh): 23 to 29 s each on 4 vCPUs (AMD EPYC), summing to 80 s.", "r²SCAN+rVV10 single point with Berry-phase polarisation, 2 runs (14 atoms, 4×4×4 k-mesh): 13 s each on 16 vCPUs (AMD EPYC).", "Together these used 50 vCPU-minutes."]}}